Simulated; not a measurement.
{"formula": "ScRu2In", "space_group": "Fm-3m", "property": "orbital make-up of the electronic states", "method": {"name": "r²SCAN, with Löwdin's projections of the states", "program": "our DFT code", "known_error": "In our tests on 61 crystals, our DFT code and VASP agreed within 0.05 eV on a centre and 1 point on a share nine times in ten, but another choice of orbitals often changes a share by 10 to 60% of itself, and typically moves a centre by 0.1 eV, or by 0.3 for an early metal's d and 0.7 for a metal's p."}, "notes": ["Our DFT code projects the states on free atoms' orbitals, made orthogonal by Löwdin's method, and our own script averages over energy, so counts and shares are approximate.", "A shell's centre is the mean energy of the middle 80% of its filled states, over all its element's atoms, and its marks are the means around their 10% and 90% points. Its count includes its share of the bonds, so a formally empty shell has one too.", "Energies are from the Fermi level, and states are counted down to −12 eV, or −17 for Sc 3d, In 5s and In 5p. A shell may have gaps between its marks, so its centre is a mean and needn't be a level. Weight in a distant band can pull a mark far out, and the centre too.", "Densities of states are of both spins, and are converged to about 5%, except beside narrow peaks and in dips. Those at the Fermi level are averaged over about 0.1 eV, so beside a steep edge they take in its tail.", "The rest of the states lies in shells that aren't named, such as most elements' outer s, or in no orbital, as between the atoms. Most metals' empty p shells aren't projected on, so their neighbours' counts and shares take in part of that weight.", "The d shell of Sc is wide enough to take in part of the neighbours' states, so its weight in the filled states and at the Fermi level can be too high.", "These states are calculated without spin–orbit coupling, which would split In 5p."], "caution": "The crystal's structure or ground state is in some doubt; see the notes after the results.", "structure": {"cell": {"a": 6.403}, "sites": [["Sc", "4a", 0, 0, 0], ["Ru", "8c", 0.25, 0.25, 0.25], ["In", "4b", 0.5, 0.5, 0.5]], "relaxed_in": "r²SCAN", "starting_structure": "a calculated one from the Alexandria database"}, "values": {"filled_shells": {"Sc 3d": {"electrons_per_atom": 1.8, "centre_eV": -1.88, "lower_mark_eV": -4.5, "upper_mark_eV": -0.5}, "Ru 4d": {"electrons_per_atom": 7.5, "centre_eV": -1.56, "lower_mark_eV": -3.3, "upper_mark_eV": -0.4}, "In 5s": {"electrons_per_atom": 1.1, "centre_eV": -6.3, "lower_mark_eV": -7.3, "upper_mark_eV": -2.8}, "In 5p": {"electrons_per_atom": 2.1, "centre_eV": -2.88, "lower_mark_eV": -4.3, "upper_mark_eV": -0.9}}, "states_at_the_fermi_level_per_eV_per_atom": 1.2, "mean_states_per_eV_per_atom_in_ranges_from_the_fermi_level": {"−1.5 to 0 eV": 1.53, "−0.3 to 0 eV": 1.27, "0 to 0.3 eV": 0.95, "0 to 1.5 eV": 0.34}, "shares_at_the_fermi_level_percent": {"Ru 4d": 72, "In 5p": 8, "Sc 3d": 8, "In 5s": 5, "the rest": 8}, "states_at_the_fermi_level_per_eV_per_atom_of_its_element": {"Sc 3d": 0.37, "Ru 4d": 1.72, "In 5s": 0.22, "In 5p": 0.38}}, "ground_state": {"method": "r²SCAN", "program": "our DFT code", "energy_above_hull_meV_per_atom": 78, "magnetic_order": "ferromagnetic", "kind_of_order_is_decided_in_this_method": false}, "notes_on_the_results": {"notes": ["Within 1.5 eV of the Fermi level the density of states, per eV and atom and averaged over about 0.1 eV, is highest (1.96) at −0.85 eV. Within 1.5 eV of the Fermi level it is lowest (0.067) at +1.20 eV.", "The remaining notes are on the crystal's structure and ground state.", "The magnetic order is undecided, since the lowest states are too close to rank with confidence. DFT often gives a metal weak moments that the real one lacks, so this one's may not be real."]}, "run_times": {"this_property": ["Our DFT code, r²SCAN single point with density of states, 3 runs (4 atoms, 18×18×18 k-mesh for the density of states, spin-polarised): from 50 s (10×10×10 k-mesh) to 92 s (15×15×15 k-mesh) on 4 vCPUs (Intel Xeon), summing to 3.2 min."]}}